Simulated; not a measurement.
{"formula": "CsGdCdSe3", "space_group": "Cmcm", "property": "band gap", "method": {"name": "HSE06, without phonons or spin–orbit coupling", "program": "dft", "known_error": "In our tests on 150 semiconductors to which it gave 1 to 4 eV, HSE06 missed the measured gap by 0.3 eV on average, and was up to about 1 eV too narrow in ionic ones."}, "notes": ["Whether the gap is direct is judged in the zone of the magnetic cell, which is twice as large as the crystal's primitive cell and folds its bands.", "HSE06 with spin–orbit coupling isn't set up here for magnets.", "The remaining notes are on the crystal's structure and ground state.", "r²SCAN+rVV10 can choose the wrong magnetic order, or give one to a crystal that really has none."], "structure": {"cell": {"a": 4.281, "b": 15.797, "c": 11.156}, "sites": [["Cs", "4c", 0, 0.2571, 0.25], ["Gd", "4a", 0, 0, 0], ["Cd", "4c", 0, 0.5423, 0.25], ["Se", "4c", 0, 0.9403, 0.25], ["Se", "8f", 0, 0.3782, 0.5463]], "relaxed_in": "r²SCAN+rVV10", "starting_structure": "a measured one from the Crystallography Open Database"}, "values": {"band_gap_eV": 3.11, "gap_type": "direct", "least_direct_gap_eV": 3.11, "band_gap_with_spin_orbit_eV": null}, "measured": ["Measured: band gap 2.54 eV (single crystal, (001) face).", "Measured: band gap 2.6 eV (single crystal, (010) face)."], "ground_state": {"method": "r²SCAN+rVV10", "program": "dft", "energy_above_hull_meV_per_atom": 0, "band_gap_eV": 2.55, "magnetic_order": "antiferromagnetic"}, "run_times": {"this_property": ["HSE06 single point with band energies (24 atoms, 12 k-points, bands at 6 k-points, spin-polarised): 86 s on 32 vCPUs (AMD EPYC)."]}}